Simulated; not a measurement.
{"formula": "NiMoO4", "space_group": "Cmcm", "property": "refractive index and optical absorption", "method": {"name": "r²SCAN+U by independent particles, moved to HSE06's gap, without excitons, local fields, phonons or spin–orbit coupling", "program": "dft", "known_error": "We have no test on magnets, and in our tests on 54 other crystals with direct gaps over 1.2 eV, it missed the refractive index measured below the gap by 3% on average."}, "notes": ["In a magnet one shift for all transitions is crude, and those within an ion's own shell, which colour many such crystals, are missing.", "The onsets share the error of HSE06's gap. In our tests on 44 magnetic insulators of 3d metals, HSE06 missed the measured gap, mostly an edge of absorption, by 0.7 eV on average, and was usually too wide.", "Coordinates of k are in the reciprocal axes of the conventional cell.", "The remaining notes are on the crystal's structure and ground state.", "In our tests on oxides of divalent Mn or Ni, the gap in r²SCAN with a U was mostly too narrow, by up to 1.8 eV.", "r²SCAN+U can choose the wrong magnetic order, or give one to a crystal that really has none."], "structure": {"cell": {"a": 5.697, "b": 8.578, "c": 6.228}, "sites": [["Ni", "4a", 0, 0, 0], ["Mo", "4c", 0, 0.3547, 0.25], ["O", "8f", 0, 0.2356, 0.0249], ["O", "8g", 0.2414, 0.9777, 0.25]], "relaxed_in": "r²SCAN+U (U = 2.4 eV on Ni and 2.7 eV on Mo)", "starting_structure": "a calculated one from the Open Quantum Materials Database"}, "values": {"refractive_index_at_long_wavelengths": 2.09, "electronic_permittivity": 4.39, "refractive_index_at_589_nm": 2.15, "refractive_index_at_589_nm_by_polarisation": {"along a": 2.13, "along b": 2.18, "along c": 2.15}, "birefringence_at_long_wavelengths": 0.052, "birefringence_at_589_nm": 0.054, "abbe_number": 26, "onset_of_direct_absorption_at_1_per_μm_eV": 4.79, "onset_above_band_gap_eV": 0.13, "onset_of_direct_absorption_at_10_per_μm_eV": 4.91, "direct_absorption_at_589_nm_per_μm": 0, "efficiency_of_an_ideal_solar_cell_0.5_μm_thick_by_direct_absorption_percent": 0.0}, "ground_state": {"method": "r²SCAN+U", "program": "dft", "energy_above_hull_meV_per_atom": 11, "magnetic_order": "antiferromagnetic"}, "notes_on_the_results": {"notes": ["Every transition is moved up by 1.03 eV, which makes the least direct gap 4.76 eV, as in HSE06. The band gap in HSE06 is 4.66 eV, and without phonons nothing is absorbed between the two.", "The transition across r²SCAN+U's least direct gap, at the zone-boundary point k = (0, 1, 0), is forbidden or nearly so: its Kane energy 2|p|²/m is under 0.01 eV. The first transition at that point whose mean Kane energy is 1 eV or more lies 0.57 eV higher.", "The polarisations' onsets lie close together: their spread, from where one reaches 1 per μm to where all do, is 0.02 eV.", "Up to 12 eV, the mean ε₂, smoothed, has peaks of 6.3 at 6.3 eV, 5.6 at 6.9 eV and 5.3 at 8.6 eV.", "The remaining notes are on the crystal's structure and ground state.", "The crystal lies 11 meV per atom above another structure of this formula, one from the Materials Project in space group P2/c."]}, "run_times": {"this_property": ["HSE06 single point with band energies (12 atoms, 45 k-points, bands at 8 k-points, spin-polarised): 31 s on 16 vCPUs (AMD EPYC).", "r²SCAN+U single point with independent-particle optics, 2 runs (12 atoms, 294 k-points, spin-polarised): 34 s (1 k-point for the optics, 41 empty bands) and 5.0 min (55 empty bands) on 16 vCPUs (AMD EPYC).", "Together these used 98 vCPU-minutes."]}}